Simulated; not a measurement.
{"formula": "Ba3MnTi2O9", "space_group": "P6_3mc", "property": "band gap", "method": {"name": "HSE06, without phonons or spin–orbit coupling", "program": "dft", "known_error": "In our tests on 44 magnetic insulators of 3d metals, HSE06 missed the measured gap, mostly an edge of absorption, by 0.7 eV on average, and was usually too wide."}, "notes": ["Whether the gap is direct is judged in the zone of the magnetic cell, which is twice as large as the crystal's primitive cell and folds its bands.", "Excitations within a partly filled d shell can absorb light far below this gap.", "The remaining notes are on the crystal's structure and ground state.", "r²SCAN+U can choose the wrong magnetic order, or give one to a crystal that really has none."], "values": {"band_gap_eV": 3.68, "gap_type": "indirect", "least_direct_gap_eV": 3.77, "sizes_of_the_largest_moments_within_atomic_spheres_μB": {"Mn": 2.64}}, "structure": {"cell": {"a": 5.696, "c": 13.942}, "sites": [["Ba", "2a", 0, 0, 0], ["Ba", "2b", "1/3", "2/3", 0.1533], ["Ba", "2b", "1/3", "2/3", 0.8403], ["Mn", "2b", "1/3", "2/3", 0.5918], ["Ti", "2a", 0, 0, 0.2439], ["Ti", "2b", "1/3", "2/3", 0.4009], ["O", "6c", 0.1661, 0.8339, 0.3345], ["O", "6c", 0.1662, 0.8338, 0.6725], ["O", "6c", 0.48, 0.52, 0.5068]], "relaxed_in": "r²SCAN+U (U = 1.7 eV on Mn and 1.4 eV on Ti)", "starting_structure": "a calculated one from the Open Quantum Materials Database"}, "ground_state": {"method": "r²SCAN+U", "program": "dft", "energy_above_hull_meV_per_atom": 2, "band_gap_eV": 2.54, "magnetic_order": "antiferromagnetic"}, "run_times": {"this_property": ["HSE06 single point with band energies (60 atoms, 8 k-points, bands at 6 k-points, spin-polarised): 4.8 min on 32 vCPUs (AMD EPYC)."]}}